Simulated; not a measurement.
{"property": "charge levels of a point defect", "host": "silicon", "formula": "Si", "space_group": "Fd-3m", "defect": "an interstitial vanadium (V, which isn't a vacancy)", "symbol": "V_i", "method": "The defects' values and the gaps are calculated by DFT, and not measured. The main ones are the hybrid HSE06's, with r²SCAN's beside them where those were obtained. The program is the DFT code (and for some runs version 0.2.0), a plane-wave PAW code, at 420 eV, with one mean-value k-point in each supercell. In every functional the cell is held at r²SCAN's lattice, and the host's sites and the distances between them are r²SCAN's. At each charge r²SCAN relaxed many starts in the small cell (sites, bonds made or broken, spins and random moves), and the best of those in the main cell. HSE06 then relaxed the best few at the charges that might be stable, with further starts where a carrier might settle on one atom. In the main cell the lowest states' energies add r²SCAN's change from that k-point to a 2×2×2 mesh. Charged cells have Kumagai and Oba's correction (Phys. Rev. B 89, 195205), by our own code, with the static permittivity. Band edges are the perfect crystal's in the same functional, a hybrid's from a coarse mesh plus r²SCAN's change to a fine one, and they aren't shifted to the measured gap. As a check of the size, r²SCAN's lowest structures were relaxed again in the large cell. There is no spin–orbit coupling, dispersion term or vibrational energy. Each run's spin is collinear and fixed. Open shells with no net spin were tried only on dangling bonds in a covalent crystal, or where some moments had turned over by themselves. Holes on separate anions were mostly tried only with parallel spins, so their net spin is undecided.", "known_error": "Against 60 measured levels of pairs, most of them in Si and none a deep one in an oxide, this method's HSE06 missed by 0.09 eV on average and by at most 0.42, so close levels or spins may be in the wrong order, and 14 of the 60 came out metastable or at or beyond a band's edge. Against 18 measured binding energies HSE06 missed by 0.21 eV on average and by at most 0.74, nearly always binding too strongly. Other functionals' values weren't checked against measurements. Levels in wide-gap oxides and nitrides are probably less sure, since they move with the share of exact exchange. The large cell moved about 95% of r²SCAN's levels and bindings by 0.09 eV or less, though it tends to move a layered host's further. Searching 61 defects again, with three times the random moves, found a lower state in HSE06 for 5 of them, by 0.2 to 0.5 eV, and at 7 of 183 stable charges.", "definitions": "Each charge has the lowest sites, shape and spin that were found for it, so a level may join states on unlike sites. Levels are thermodynamic. Stable charges, structures and unlabelled values are HSE06's. A level at or just beyond an edge is of a localised state, and may lie inside the real gap, above all where HSE06's is too narrow. Another functional's values are for the same charges, from its own valence band, and may lie outside its own gap. They're left out where no such state was obtained in it, or its lowest isn't counted. A state isn't counted if a carrier has over 30% of its weight spread on the far half of the atoms, so shallow, hydrogen-like levels are missing, and such a donor or acceptor shows as charged across the gap. Nor is one in which the host breaks down at an extreme charge, by joining its anions with more holes than the parts bring or by further atoms leaving their sites, though most that have a milder charge's shape do count, as do most pairs with v_O at +2. Such states weren't searched in full. A state's energy is its cell's less the perfect cell's, with its electrons exchanged at the valence band's top and no reservoir for its atoms. Its nearest atoms are in Å from its middle. An atom's moment is the spin in its share of the cell, which can be a neighbour's dangling bond's. A small v is a vacancy.", "notes_with_values_in_HSE06_unless_they_name_another_method": ["Some of these results are doubtful; see the notes after them."], "band_gap_eV": {"HSE06": 1.14, "r2SCAN": 0.77}, "stable_charges_in_HSE06": [2, 1, 0], "charge_transition_levels": [{"transition": "(+2/+1)", "above_valence_band_eV": {"HSE06": 0.43, "r2SCAN": 0.2, "r2SCAN_in_the_large_cell": 0.2}, "below_conduction_band_in_HSE06_eV": 0.71}, {"transition": "(+1/0)", "above_valence_band_eV": {"HSE06": 0.98, "r2SCAN": 0.55, "r2SCAN_in_the_large_cell": 0.55}, "below_conduction_band_in_HSE06_eV": 0.17}], "states": [{"method": "HSE06, with r²SCAN's change to the finer mesh in its energy", "charge": 2, "stable_for_fermi_levels_eV": [0.0, 0.43], "net_spin_μB": 3, "structure": "One V lies between the sites, with 10 Si at 2.47 to 2.76 Å. Its largest moments, in μB, are 2.39 on V.", "energy_eV": {"HSE06": -2910.742}, "of_which_Kumagai_Oba_correction_eV": 0.538, "nearest_atoms": ["V 0.00 0.00 0.00", "Si 1.43 -1.43 1.43", "Si -1.43 -1.43 -1.43", "Si -1.43 1.43 1.43", "Si 1.43 1.43 -1.43", "Si 2.76 0.00 0.00", "Si 0.00 0.00 -2.76", "Si 0.00 2.76 0.00", "Si 0.00 -2.76 0.00", "Si 0.00 0.00 2.76", "Si -2.76 0.00 0.00"]}, {"method": "HSE06, with r²SCAN's change to the finer mesh in its energy", "charge": 1, "stable_for_fermi_levels_eV": [0.43, 0.98], "net_spin_μB": 4, "structure": "One V lies between the sites, with 10 Si at 2.47 to 2.75 Å. Its largest moments, in μB, are 2.80 on V.", "energy_eV": {"HSE06": -2910.31}, "of_which_Kumagai_Oba_correction_eV": 0.167, "nearest_atoms": ["V 0.00 0.00 0.00", "Si 1.43 -1.42 -1.43", "Si -1.43 -1.43 1.43", "Si 1.43 1.44 1.43", "Si -1.43 1.44 -1.43", "Si 0.00 -2.74 0.00", "Si 2.74 0.00 0.00", "Si -2.74 0.00 0.00", "Si 0.00 0.01 2.75", "Si 0.00 2.75 0.00", "Si 0.00 0.00 -2.75"], "next_state_found": {"method": "HSE06, with r²SCAN's change to the finer mesh in its energy", "higher_by_eV": {"HSE06": 0.14}, "net_spin_μB": 2, "structure": "One V lies between the sites, with 10 Si at 2.38 to 2.77 Å. Its largest moments, in μB, are 1.73 on V."}}, {"method": "HSE06, with r²SCAN's change to the finer mesh in its energy", "charge": 0, "stable_for_fermi_levels_eV": [0.98, 1.14], "net_spin_μB": 5, "structure": "One V lies between the sites, with 10 Si at 2.48 to 2.73 Å. Its largest moments, in μB, are 3.01 on V, 0.17 on Si, 0.17 on Si, 0.17 on Si and 0.17 on Si.", "energy_eV": {"HSE06": -2909.334}, "of_which_Kumagai_Oba_correction_eV": 0, "nearest_atoms": ["V 0.00 0.00 0.00", "Si 1.43 1.43 -1.43", "Si -1.44 -1.44 -1.43", "Si 1.43 -1.44 1.44", "Si -1.44 1.43 1.44", "Si 0.00 -2.72 0.00", "Si -2.72 0.00 0.00", "Si 0.00 0.00 2.72", "Si 0.00 0.00 -2.72", "Si 2.72 0.00 0.00", "Si 0.00 2.73 0.00"], "next_state_found": {"method": "HSE06, with r²SCAN's change to the finer mesh in its energy", "higher_by_eV": {"HSE06": 0.08}, "net_spin_μB": 1, "structure": "One V lies between the sites, with 10 Si at 2.39 to 2.77 Å. Its largest moments, in μB, are 1.13 on V."}}, {"method": "HSE06, with r²SCAN's change to the finer mesh in its energy", "charge": -1, "stable_for_fermi_levels_eV": null, "net_spin_μB": 0, "structure": "One V lies between the sites, with 10 Si at 2.38 to 2.74 Å.", "energy_eV": {"HSE06": -2908.009}, "of_which_Kumagai_Oba_correction_eV": 0.034}], "search": {"charges_tried": [-3, -2, -1, 0, 1, 2, 3], "r2SCAN_relaxations_in_the_small_cell": 413, "r2SCAN_relaxations_in_the_main_cell": 25, "HSE06_relaxations": 10}, "host_crystal": {"lattice": "relaxed in r²SCAN", "primitive_cell_Å": ["0.0000 2.7221 -2.7221", "-2.7221 -2.7221 0.0000", "0.0000 2.7221 2.7221"], "atoms_Å": ["Si -2.0415 0.6805 -2.0416", "Si -0.6805 2.0416 2.0416"], "static_permittivity_in_r2SCAN_xx_yy_zz": [11.7, 11.7, 11.7], "supercells": {"small": {"atoms": 64, "nearest_image_Å": 10.9}, "main": {"atoms": 216, "nearest_image_Å": 16.3, "matrix": [[-3, -6, -3], [-3, 0, 3], [-3, 0, -3]], "k_point": [0.23, -0.23, -0.25]}, "large": {"atoms": 512, "nearest_image_Å": 21.8}}}, "notes_on_the_results": {"notes_with_values_in_HSE06_unless_they_name_another_method": ["V_i(0) has another spin within 0.1 eV, so its spin is undecided."]}, "run_times": ["search of many r²SCAN relaxations, four at a time, in the small cell, 7 runs (65 atoms): 633 to 2,084 s each on 16 vCPUs (AMD EPYC).", "r²SCAN relaxation, in the main cell, 26 runs: 70 to 2,773 s each on 8 vCPUs (AMD EPYC).", "HSE06 band edges, in the primitive cell (2 atoms): 7 s on 32 vCPUs (AMD EPYC).", "r²SCAN band edges, in the primitive cell, 2 runs (2 atoms): 6 to 14 s each on 32 vCPUs (AMD EPYC).", "HSE06 relaxation, in the main cell, 11 runs: 7 to 413 s each on one H100.", "r²SCAN single point, in the main cell on 2×2×2 k-points, 21 runs: 87 to 561 s each on 16 vCPUs (AMD EPYC).", "r²SCAN single point, in the main cell, 9 runs: 79 to 257 s each on 8 vCPUs (AMD EPYC).", "r²SCAN relaxation, in the large cell: 113 s on 32 vCPUs (AMD EPYC).", "r²SCAN relaxation, in the large cell, 5 runs: 9 to 23 s each on one H100."]}